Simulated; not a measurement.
{"formula": "Mg(BH4)2", "space_group": "F222", "property": "electric field gradients and quadrupole couplings", "method": {"name": "r²SCAN", "program": "dft", "known_error": "In our tests on 74 crystals, 83 quadrupole couplings of various elements lay typically 10% from the measured ones, and within 25% four times in five, though small ones can be far off."}, "notes": ["The gradients are for atoms at rest. Vzz is the tensor's principal value of largest size. A coupling is the size of eQVzz/h, for the isotope's tabulated quadrupole moment Q (Stone, IAEA, INDC(NDS)-0833, 2021). A site's number counts its element's sites in the structure's order.", "Our tests had no ²H.", "The remaining notes are on the crystal's structure and ground state.", "The gap in r²SCAN is typically 20 to 30% too narrow, by our tests."], "values": {"sites": {"Mg1": {"Vzz_1e21_V_per_m2": -0.69, "asymmetry": 0.02, "isotope": "25Mg", "quadrupole_coupling_size_MHz": 3.33, "highest_NQR_line_MHz": 1.0}, "Mg2": {"Vzz_1e21_V_per_m2": 0.63, "asymmetry": 0.03, "isotope": "25Mg", "quadrupole_coupling_size_MHz": 3.03, "highest_NQR_line_MHz": 0.908}, "B": {"Vzz_1e21_V_per_m2": 0.26, "asymmetry": 0.47, "Vzz_axis": "at 59° to the line to its nearest atom, an H", "isotope": "11B", "quadrupole_coupling_size_MHz": 0.251, "highest_NQR_line_MHz": 0.13}, "H1": {"Vzz_1e21_V_per_m2": 1.7, "asymmetry": 0.25, "isotope": "2H", "quadrupole_coupling_size_MHz": 0.117, "highest_NQR_line_MHz": 0.095}, "H2": {"Vzz_1e21_V_per_m2": 1.75, "asymmetry": 0.21, "isotope": "2H", "quadrupole_coupling_size_MHz": 0.121, "highest_NQR_line_MHz": 0.097}, "H3": {"Vzz_1e21_V_per_m2": 1.75, "asymmetry": 0.21, "isotope": "2H", "quadrupole_coupling_size_MHz": 0.121, "highest_NQR_line_MHz": 0.097}, "H4": {"Vzz_1e21_V_per_m2": 1.76, "asymmetry": 0.22, "isotope": "2H", "quadrupole_coupling_size_MHz": 0.122, "highest_NQR_line_MHz": 0.098}}}, "structure": {"cell": {"a": 9.923, "b": 11.491, "c": 11.601}, "sites": [["Mg", "4a", 0, 0, 0], ["Mg", "4c", 0.25, 0.25, 0.25], ["B", "16k", 0.1514, 0.1145, 0.1156], ["H", "16k", 0.0851, 0.177, 0.1795], ["H", "16k", 0.1234, 0.1424, 0.0172], ["H", "16k", 0.1247, 0.0143, 0.141], ["H", "16k", 0.2269, 0.1245, 0.3753]], "relaxed_in": "r²SCAN", "starting_structure": "a calculated one from the Open Quantum Materials Database"}, "ground_state": {"method": "r²SCAN", "program": "dft", "energy_above_hull_meV_per_atom": 0, "magnetic_order": "none"}, "notes_on_the_results": {"notes": ["By Löwdin's projections, B's p orbital along the axis of Vzz holds 1.01 electrons, and the two across it 0.95 each on average. These counts move charge from anions to cations, so they compare only between sites with like neighbours, and to about 0.03 electron. In our tests an imbalance of under 0.2 electron followed the gradient poorly.", "The remaining notes are on the crystal's structure and ground state.", "The crystal's structure is within 0.1 Å of space group I-4m2."]}, "run_times": {"this_property": ["r²SCAN single point with electric field gradients (22 atoms, 5×5×5 k-mesh): 14 s on 4 vCPUs (Intel Xeon).", "r²SCAN single point (22 atoms, 5×5×5 k-mesh): 26 s on 4 vCPUs (Intel Xeon).", "Together these used 2.7 vCPU-minutes."]}}